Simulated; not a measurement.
{"formula": "C8H10N4O2", "space_group": "P2_1/c", "property": "phonon spectrum", "method": {"name": "harmonic phonons by finite displacements in r²SCAN+rVV10", "program": "The DFT code for the forces and phonopy 4.13 for the interpolation, with our own scripts for the force constants and sums", "known_error": "In our tests of r²SCAN on insulators without moments, the highest optical frequency at Γ, without any longitudinal shift, was typically 1.3% from the measured one (91 crystals) and the entropy at 298 K 1.2% (62), with nine in ten within about 6 and 4%, but one soft polar mode was 30% too low."}, "notes": ["The force constants are from frozen waves at 8 distinct wavevectors, on a superlattice that is at least 9 Å across.", "The LO–TO splitting is from Born charges and ε∞ found by perturbation theory with r²SCAN.", "The optical frequencies at Γ are without the shift of the longitudinal modes.", "The sums over the modes are given whether or not the crystal survives to each temperature, and leave out anharmonicity and thermal expansion.", "The low modes, which move whole molecules or free atoms against one another, weren't tested against measurement.", "An instability between the calculated wavevectors could be missed, as could a weak one to a uniform strain.", "The Debye temperature is that of a Debye spectrum with the same mean frequency, and can lie far from the usual one, which rests on the sound waves.", "The dispersion's lines are in the reciprocal axes of the conventional cell, and run from Γ up to the wave that doubles the primitive cell. A point with * is interpolated, which is least sure for the lowest branches, and can make a real mode imaginary. At ζ = 0 the longitudinal modes have their shift for that direction. On a superlattice under 10 Å across, a low mode with * can be off by half or more, as one was in our test of HfVGe. Only the lowest and the highest modes are listed, and … stands for the rest.", "Wavevectors q are in the reciprocal axes of the conventional cell.", "The remaining notes are on the crystal's structure and ground state.", "In a crystal of molecules, the gap in r²SCAN+rVV10 was typically 35 to 45% narrower than by G₀W₀ in our tests."], "caution": "Some of these results are doubtful; see the notes after them.", "values": {"has_imaginary_modes": null, "highest_frequency_cm-1": 3586, "optical_frequencies_at_gamma_cm-1": [54, 65, 86, 98, 98, 107, 108, 108, 112, 151, 159, 162, 168, 170, 178, 187, 190, 193, 201, 273, 274, 278, 291, 291, 295, 359, 368, 369, 371, 375, 392, 409, 411, 437, 444, 498, 498, 507, 510, 510, 514, 585, 592, 593, 601, 640, 644, 647, 647, 653, 675, 683, 693, 695, 707, 712, 738, 742, 759, 769, 787, 795, 809, 820, 829, 842, 856, 858, 861, 862, 865, 960, 961, 961, 962, 979, 982, 987, 993, 1029, 1029, 1123, 1126, 1134, 1138, 1143, 1149, 1149, 1156, 1173, 1173, 1209, 1225, 1328, 1330, 1355, 1357, 1417, 1418, 1423, 1424, 1429, 1431, 1488, 1498, 1546, 1549, 1549, 1550, 1578, 1582, 1616, 1618, 1629, 1632, 1634, 1639, 1668, 1671, 1674, 1676, 3173, 3174, 3174, 3176, 3207, 3207, 3213, 3213, 3214, 3214, 3240, 3250, 3467, 3467, 3469, 3470, 3579, 3579, 3580, 3580], "highest_longitudinal_frequency_at_gamma_cm-1": 3586, "frequencies_at_zone_boundary_cm-1": {"q = (0, 0, 1/2)": [39, 39, 43, 43, 62, 62, 94, 94, 108, 108, 114, 114, 151, 151, 166, 166, 174, 174, 190, 190, 200, 200, 273, 273, 286, 286, 293, 293, 362, 362, 371, 371, 386, 386, 411, 411, 440, 440, 500, 500, 508, 508, 512, 512, 593, 593, 601, 601, 640, 640, 651, 651, 671, 671, 687, 687, 711, 711, 737, 737, 753, 753, 773, 773, 808, 808, 825, 825, 848, 848, 861, 861, 865, 865, 961, 961, 962, 962, 980, 980, 991, 991, 1029, 1029, 1125, 1125, 1135, 1135, 1147, 1147, 1153, 1153, 1173, 1173, 1217, 1217, 1329, 1329, 1356, 1356, 1420, 1420, 1422, 1422, 1430, 1430, 1494, 1494, 1547, 1547, 1550, 1550, 1580, 1580, 1617, 1617, 1631, 1631, 1637, 1637, 1669, 1669, 1676, 1676, 3173, 3173, 3175, 3175, 3207, 3207, 3213, 3213, 3214, 3214, 3251, 3251, 3467, 3467, 3470, 3470, 3579, 3579, 3581, 3581], "q = (1/2, 0, 0)": [40, 43, 60, 63, 64, 73, 80, 84, 100, 103, 106, 116, 137, 144, 169, 169, 179, 179, 202, 203, 218, 228, 251, 253, 281, 283, 286, 294, 360, 372, 374, 375, 375, 396, 408, 411, 450, 451, 489, 493, 497, 501, 509, 512, 583, 594, 599, 610, 634, 635, 649, 652, 656, 677, 690, 700, 710, 711, 715, 715, 740, 763, 767, 770, 797, 808, 812, 814, 845, 856, 859, 861, 862, 865, 960, 962, 968, 969, 983, 985, 986, 992, 1028, 1029, 1122, 1124, 1130, 1138, 1146, 1148, 1157, 1160, 1172, 1175, 1209, 1222, 1330, 1331, 1356, 1357, 1412, 1415, 1429, 1429, 1431, 1436, 1479, 1486, 1532, 1535, 1566, 1567, 1592, 1593, 1609, 1620, 1623, 1632, 1637, 1639, 1656, 1664, 1675, 1683, 3173, 3174, 3174, 3176, 3207, 3207, 3213, 3213, 3214, 3214, 3258, 3269, 3467, 3467, 3470, 3470, 3579, 3579, 3580, 3585], "q = (1/2, 0, 1/2)": [48, 48, 56, 56, 72, 72, 80, 80, 98, 98, 112, 112, 142, 142, 168, 168, 181, 181, 200, 200, 224, 224, 253, 253, 282, 282, 289, 289, 364, 364, 373, 373, 388, 388, 410, 410, 450, 450, 491, 491, 499, 499, 510, 510, 585, 585, 602, 602, 640, 640, 649, 649, 668, 668, 700, 700, 702, 702, 720, 720, 751, 751, 766, 766, 804, 804, 814, 814, 849, 849, 862, 862, 864, 864, 961, 961, 969, 969, 982, 982, 989, 989, 1029, 1029, 1122, 1122, 1136, 1136, 1145, 1145, 1159, 1159, 1173, 1173, 1216, 1216, 1330, 1330, 1357, 1357, 1415, 1415, 1427, 1427, 1434, 1434, 1483, 1483, 1534, 1534, 1567, 1567, 1592, 1592, 1612, 1612, 1630, 1630, 1638, 1638, 1659, 1659, 1680, 1680, 3173, 3173, 3175, 3175, 3207, 3207, 3213, 3213, 3214, 3214, 3261, 3261, 3467, 3467, 3470, 3470, 3579, 3579, 3582, 3582], "q = (0, 1/2, 0)": [48, 48, 76, 76, 86, 86, 91, 91, 105, 105, 127, 127, 132, 132, 174, 174, 192, 192, 200, 200, 224, 224, 257, 257, 288, 288, 294, 294, 362, 362, 376, 376, 391, 391, 406, 406, 448, 448, 489, 489, 497, 497, 513, 513, 588, 588, 596, 596, 642, 642, 648, 648, 660, 660, 693, 693, 703, 703, 714, 714, 752, 752, 766, 766, 813, 813, 821, 821, 850, 850, 860, 860, 864, 864, 958, 958, 968, 968, 982, 982, 988, 988, 1029, 1029, 1121, 1121, 1123, 1123, 1146, 1146, 1159, 1159, 1172, 1172, 1215, 1215, 1330, 1330, 1360, 1360, 1417, 1417, 1424, 1424, 1433, 1433, 1486, 1486, 1532, 1532, 1564, 1564, 1592, 1592, 1622, 1622, 1632, 1632, 1638, 1638, 1677, 1677, 1682, 1682, 3173, 3173, 3175, 3175, 3207, 3207, 3213, 3213, 3214, 3214, 3255, 3255, 3478, 3478, 3483, 3483, 3579, 3579, 3581, 3581], "q = (0, 1/2, 1/2)": [51, 51, 76, 76, 80, 80, 99, 99, 100, 100, 126, 126, 134, 134, 174, 174, 190, 190, 200, 200, 225, 225, 255, 255, 289, 289, 294, 294, 362, 362, 375, 375, 392, 392, 406, 406, 448, 448, 490, 490, 494, 494, 514, 514, 591, 591, 591, 591, 643, 643, 653, 653, 656, 656, 695, 695, 700, 700, 715, 715, 751, 751, 765, 765, 813, 813, 821, 821, 850, 850, 860, 860, 864, 864, 958, 958, 968, 968, 982, 982, 988, 988, 1029, 1029, 1121, 1121, 1123, 1123, 1147, 1147, 1158, 1158, 1173, 1173, 1215, 1215, 1330, 1330, 1360, 1360, 1416, 1416, 1429, 1429, 1429, 1429, 1486, 1486, 1531, 1531, 1564, 1564, 1591, 1591, 1622, 1622, 1632, 1632, 1638, 1638, 1676, 1676, 1682, 1682, 3173, 3173, 3175, 3175, 3207, 3207, 3213, 3213, 3214, 3214, 3255, 3255, 3478, 3478, 3483, 3483, 3579, 3579, 3581, 3581], "q = (1/2, 1/2, 1/2)": [51, 51, 67, 67, 71, 71, 99, 99, 106, 106, 124, 124, 151, 151, 154, 154, 197, 197, 197, 197, 207, 207, 273, 273, 289, 289, 293, 293, 367, 367, 373, 373, 384, 384, 407, 407, 437, 437, 500, 500, 503, 503, 514, 514, 582, 582, 595, 595, 643, 643, 653, 653, 658, 658, 690, 690, 703, 703, 705, 705, 750, 750, 770, 770, 809, 809, 831, 831, 844, 844, 862, 862, 865, 865, 956, 956, 970, 970, 981, 981, 988, 988, 1028, 1028, 1120, 1120, 1126, 1126, 1147, 1147, 1152, 1152, 1174, 1174, 1214, 1214, 1330, 1330, 1359, 1359, 1415, 1415, 1429, 1429, 1429, 1429, 1494, 1494, 1547, 1547, 1547, 1547, 1580, 1580, 1628, 1628, 1631, 1631, 1639, 1639, 1676, 1676, 1686, 1686, 3173, 3173, 3175, 3175, 3207, 3207, 3213, 3213, 3214, 3214, 3243, 3243, 3480, 3480, 3481, 3481, 3580, 3580, 3580, 3580], "q = (1/2, 1/2, 0)": [51, 51, 69, 69, 79, 79, 93, 93, 104, 104, 123, 123, 150, 150, 157, 157, 194, 194, 198, 198, 208, 208, 276, 276, 287, 287, 293, 293, 366, 366, 373, 373, 384, 384, 407, 407, 438, 438, 498, 498, 505, 505, 512, 512, 583, 583, 596, 596, 646, 646, 649, 649, 656, 656, 692, 692, 703, 703, 705, 705, 750, 750, 769, 769, 809, 809, 831, 831, 845, 845, 862, 862, 866, 866, 956, 956, 970, 970, 981, 981, 989, 989, 1028, 1028, 1121, 1121, 1126, 1126, 1146, 1146, 1153, 1153, 1174, 1174, 1214, 1214, 1330, 1330, 1359, 1359, 1417, 1417, 1426, 1426, 1431, 1431, 1494, 1494, 1546, 1546, 1549, 1549, 1580, 1580, 1628, 1628, 1631, 1631, 1638, 1638, 1676, 1676, 1686, 1686, 3173, 3173, 3175, 3175, 3207, 3207, 3213, 3213, 3214, 3214, 3243, 3243, 3480, 3480, 3481, 3481, 3579, 3579, 3580, 3580]}, "dispersion_cm-1": {"(ζ, 0, 0)": {"ζ = 0": [0, 0, 0, 54, 65, 86, 98, 98, 107, 108, 108, 112, 151, 160, 162, 168, 169, "…", 3470, 3579, 3579, 3580, 3585], "ζ = 1/4*": [25, 29, 53, 67, 70, 82, 86, 89, 101, 102, 104, 118, 142, 147, 162, "…", 3470, 3579, 3579, 3580, 3585], "ζ = 1/2": [40, 43, 60, 63, 64, 73, 80, 84, 100, 103, 106, 116, 137, 144, 169, "…", 3470, 3579, 3579, 3580, 3585]}, "(0, ζ, 0)": {"ζ = 0": [0, 0, 0, 54, 65, 86, 98, 98, 108, 108, 109, 112, 151, 159, 162, 169, 170, 178, "…", 3480, 3579, 3580, 3580, 3582], "ζ = 1/4*": [35, 45, 62, 67, 73, 78, 95, 101, 102, 103, 123, 123, 133, 141, 164, "…", 3476, 3483, 3579, 3579, 3580, 3582], "ζ = 1/2": [48, 48, 76, 76, 86, 86, 91, 91, 105, 105, 127, 127, 132, 132, 174, 174, 192, 192, 200, 200, 224, 224, 257, 257, 288, 288, 294, 294, 362, 362, "…", 3255, 3255, 3478, 3478, 3483, 3483, 3579, 3579, 3581, 3581]}, "(0, 0, ζ)": {"ζ = 0": [0, 0, 0, 56, 65, 86, 98, 98, 107, 108, 108, 112, 151, 159, 162, 168, 169, "…", 3470, 3579, 3579, 3580, 3581], "ζ = 1/4*": [21, 21, 32, 52, 58, 85, 89, 99, 107, 109, 111, 113, 150, 156, 162, "…", 3470, 3579, 3579, 3581, 3581], "ζ = 1/2": [39, 39, 43, 43, 62, 62, 94, 94, 108, 108, 114, 114, 151, 151, 166, 166, 174, 174, 190, 190, 200, 200, 273, 273, 286, 286, 293, 293, 362, 362, "…", 3251, 3251, 3467, 3467, 3470, 3470, 3579, 3579, 3581, 3581]}}, "density_of_states": {"bin_width_cm-1": 200, "percent_of_modes": [13, 10, 9, 12, 12, 8, 4, 10, 7, 0, 0, 0, 0, 0, 0, 3, 6, 6]}, "mean_frequency_cm-1": 1157, "mean_frequency_by_element_cm-1": {"C": 891, "H": 1707, "O": 450, "N": 667}, "debye_temperature_of_the_mean_frequency_K": 2219, "widest_gap_cm-1": 1487, "branch_groups": [{"branches": 22, "range_cm-1": [0, 228], "kinetic_energy_percent": {"C": 37, "N": 33, "O": 22}}, {"branches": 6, "range_cm-1": [249, 295], "kinetic_energy_percent": {"N": 36, "C": 28, "O": 28}}, {"branches": 6, "range_cm-1": [358, 396], "kinetic_energy_percent": {"N": 37, "O": 30, "C": 19, "H": 14}}, {"branches": 2, "range_cm-1": [406, 412], "kinetic_energy_percent": {"C": 69, "H": 28}}, {"branches": 2, "range_cm-1": [437, 452], "kinetic_energy_percent": {"N": 35, "C": 31, "O": 23, "H": 12}}, {"branches": 6, "range_cm-1": [489, 516], "kinetic_energy_percent": {"C": 49, "N": 23, "H": 19}}, {"branches": 4, "range_cm-1": [580, 617], "kinetic_energy_percent": {"H": 86}}, {"branches": 16, "range_cm-1": [634, 787], "kinetic_energy_percent": {"C": 47, "H": 43}}, {"branches": 4, "range_cm-1": [795, 831], "kinetic_energy_percent": {"H": 55, "C": 21, "N": 18}}, {"branches": 6, "range_cm-1": [842, 868], "kinetic_energy_percent": {"H": 51, "C": 40}}, {"branches": 8, "range_cm-1": [956, 994], "kinetic_energy_percent": {"H": 38, "N": 31, "C": 15, "O": 15}}, {"branches": 2, "range_cm-1": [1028, 1029], "kinetic_energy_percent": {"C": 68, "H": 31}}, {"branches": 8, "range_cm-1": [1119, 1160], "kinetic_energy_percent": {"H": 47, "C": 26, "N": 26}}, {"branches": 2, "range_cm-1": [1172, 1175], "kinetic_energy_percent": {"H": 46, "C": 46}}, {"branches": 2, "range_cm-1": [1209, 1225], "kinetic_energy_percent": {"H": 82, "C": 16}}, {"branches": 2, "range_cm-1": [1328, 1331], "kinetic_energy_percent": {"H": 75, "C": 24}}, {"branches": 2, "range_cm-1": [1355, 1360], "kinetic_energy_percent": {"C": 92}}, {"branches": 6, "range_cm-1": [1412, 1436], "kinetic_energy_percent": {"C": 70, "H": 23}}, {"branches": 2, "range_cm-1": [1479, 1501], "kinetic_energy_percent": {"H": 63, "C": 30}}, {"branches": 4, "range_cm-1": [1531, 1567], "kinetic_energy_percent": {"H": 48, "C": 48}}, {"branches": 2, "range_cm-1": [1578, 1593], "kinetic_energy_percent": {"C": 70, "H": 24}}, {"branches": 6, "range_cm-1": [1609, 1639], "kinetic_energy_percent": {"H": 55, "C": 35}}, {"branches": 4, "range_cm-1": [1656, 1686], "kinetic_energy_percent": {"C": 48, "N": 26, "H": 25}}, {"branches": 4, "range_cm-1": [3173, 3176], "kinetic_energy_percent": {"H": 92}}, {"branches": 6, "range_cm-1": [3204, 3214], "kinetic_energy_percent": {"H": 92}}, {"branches": 2, "range_cm-1": [3240, 3278], "kinetic_energy_percent": {"H": 94}}, {"branches": 4, "range_cm-1": [3467, 3484], "kinetic_energy_percent": {"H": 96}}, {"branches": 4, "range_cm-1": [3579, 3586], "kinetic_energy_percent": {"H": 91}}], "zero_point_energy_meV_per_atom": 215.2, "vibrational_free_energy_meV_per_atom": {"50 K": 215, "100 K": 214, "200 K": 210, "298 K": 202, "600 K": 160, "1000 K": 67}, "vibrational_entropy_J_per_K_mol_atoms": {"50 K": 0.9, "100 K": 2.6, "200 K": 6.0, "298 K": 9.1, "600 K": 17.7, "1000 K": 26.6}, "isochoric_heat_capacity_J_per_K_mol_atoms": {"50 K": 1.6, "100 K": 3.4, "200 K": 6.5, "298 K": 9.3, "600 K": 15.4, "1000 K": 19.3}, "isochoric_specific_heat_at_298_K_J_per_g_K": 1.15, "mean_on_site_force_constant_N_per_m": {"C": 807, "H": 251, "O": 447, "N": 704}, "rms_displacement_along_one_axis_at_298_K_Å": null, "rms_displacement_along_one_axis_at_0_K_Å": null, "rms_displacement_by_axis_at_298_K_Å": null}, "structure": {"cell": {"a": 8.345, "b": 4.943, "c": 10.39, "beta": 109.51}, "sites": [["C", "4e", 0.0158, 0.1645, 0.3969], ["C", "4e", 0.1188, 0.7013, 0.0552], ["C", "4e", 0.1367, 0.5379, 0.9513], ["C", "4e", 0.2789, 0.5787, 0.8992], ["H", "4e", 0.0244, 0.2933, 0.315], ["H", "4e", 0.2103, 0.6415, 0.6003], ["H", "4e", 0.2799, 0.194, 0.8313], ["H", "4e", 0.423, 0.0932, 0.2999], ["H", "4e", 0.4305, 0.0458, 0.0681], ["O", "4e", 0.495, 0.6849, 0.3729], ["N", "4e", 0.3121, 0.1128, 0.3186], ["N", "4e", 0.3611, 0.6932, 0.4283]], "relaxed_in": "r²SCAN+rVV10", "starting_structure": "a measured one from the Crystallography Open Database"}, "ground_state": {"method": "r²SCAN+rVV10", "program": "dft", "energy_above_hull_meV_per_atom": 283, "magnetic_order": "none"}, "notes_on_the_results": {"notes": ["The zone's boundary is listed only where a wave doubles the cell. The softest mode there has 48% of its kinetic energy on C, 30% on N and 17% on O.", "A mode at Γ or on the zone's boundary is too soft, beside the calculation's noise, to be sure of its frequency or that it's real, so the displacements are unsettled and may be far off, and the sums at 50 to 200 K are less sure than the rest.", "The remaining notes are on the crystal's structure and ground state.", "Its volume ends 6% smaller than in the measured structure from which it began. The calculation leaves out thermal and zero-point expansion."]}, "run_times": {"this_property": ["r²SCAN+rVV10 single point, 328 runs: from 7 s (48 atoms, 64 k-points) to 69 s (96 atoms, 32 k-points) on 16 vCPUs, summing to 2.7 h.", "r²SCAN DFPT permittivity and Born charges with their ground state (48 atoms, 36 k-points, further k-points of its own for the field's response): 28 s on 16 vCPUs (Intel Xeon).", "phonopy, phonon spectrum and thermal properties from given force constants (48 atoms): 58 s on 4 vCPUs (Intel Xeon).", "phonopy, phonon density of states from given force constants (48 atoms): 14 s on 4 vCPUs (Intel Xeon).", "phonopy, phonon dispersion from given force constants (48 atoms): 3 s on 4 vCPUs (Intel Xeon).", "Together these used 43 vCPU-hours."]}}